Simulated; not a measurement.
{"formula": "KLiNp2Se4", "space_group": "Cmcm", "property": "relaxed structure and formation energy", "method": {"name": "r²SCAN+rVV10", "program": "dft", "known_error": "On compounds of Pa to Cm in our tests, with or without rVV10, it missed over 50 measured formation enthalpies by 0.07 to 0.08 eV per atom and 147 volumes by 2.2% on average."}, "notes": ["A learned potential took the relaxation's first steps, and DFT finished it. No distortion of lower symmetry was looked for, except any that an order of spins or orbitals brings, so the crystal may be unstable against one.", "The values with spin–orbit coupling rest on a further run, with no atom moved and the spins started along c. All the others leave it out. With Pa to Cm we haven't tested the coupling's effect on the formation energy against measurement, and it can differ much between functionals and between programs.", "The hull is built from a list of measured and predicted phases of these elements, in the same method. Most of those were relaxed by a learned potential and then loosely by DFT, which in a few left the potential's cell as it was.", "In our tests the cohesive energies of Th to Cm missed by up to 1 eV per atom.", "A label such as Se1 counts that element's sites, in the structure's order.", "The formation energy is relative to bcc K, bcc Li, α-Np and trigonal Se.", "Our list of phases has no other structure of this formula, so none was compared.", "A partly filled 5f shell has several states in r²SCAN, and a calculation can end in one that is up to 0.1 eV per atom above the lowest, with another gap and another ranking of the magnetic orders.", "The moments on neptunium are the spins alone, without the orbital moment, which opposes the spin and is usually as large or larger. The real moments on neptunium, and their order, may be quite different, or they may vanish.", "Neptunium has no stable isotope, so this crystal is radioactive.", "Its two gaps alone don't show whether spin–orbit coupling has inverted the bands.", "r²SCAN+rVV10 can choose the wrong magnetic order, or give one to a crystal that really has none."], "structure": {"cell": {"a": 4.255, "b": 14.114, "c": 14.724}, "sites": [["K", "4c", 0, 0.109, 0.25], ["Li", "4c", 0, 0.837, 0.25], ["Np", "8f", 0, 0.3666, 0.0612], ["Se", "4a", 0, 0, 0], ["Se", "4c", 0, 0.4315, 0.25], ["Se", "8f", 0, 0.2657, 0.6122]], "relaxed_in": "r²SCAN+rVV10", "before_relaxation": {"source": "a calculated one from the Alexandria database", "space_group": "Cmcm", "cell": {"a": 4.228, "b": 13.991, "c": 14.596}, "sites": [["K", "4c", 0, 0.1095, 0.25], ["Li", "4c", 0, 0.8366, 0.25], ["Np", "8f", 0, 0.3683, 0.0599], ["Se", "4a", 0, 0, 0], ["Se", "4c", 0, 0.4297, 0.25], ["Se", "8f", 0, 0.2636, 0.6088]]}}, "values": {"formation_energy_eV_per_atom": -1.747, "energy_above_hull_meV_per_atom": 6, "cohesive_energy_eV_per_atom": 4.64, "band_gap_eV": 0.07, "gap_is_direct": true, "least_direct_gap_eV": 0.07, "density_g_per_cm3": 6.28, "volume_Å3_per_atom": 27.64, "magnetic_order": "antiferromagnetic", "kind_of_order_is_decided_in_this_method": true, "net_moment_μB_per_formula_unit": 0.0, "formation_energy_with_spin_orbit_eV_per_atom": -1.694, "band_gap_with_spin_orbit_eV": 0.12, "dimensions_of_bonding": 3, "is_polar": false, "nearest_neighbours_Å": {"Li–Se": 2.49, "Np–Se": 2.92, "K–Se": 3.29}, "neighbours": {"K": "8 Se (2 at 3.29, 4 at 3.43 and 2 at 3.99 Å) and 3 Li (1 at 3.84 and 2 at 3.86 Å) [1 more Se at 4.55 Å]", "Li": "4 Se (2 at 2.49 and 2 at 2.51 Å) [LiSe₄ tetrahedron, angles 108 to 116°]", "Np": "6 Se (1 at 2.92, 3 at 2.93 and 2 at 2.98 Å) [NpSe₆ octahedron, angles 85 to 95°]", "Se1": "4 Np at 2.98 Å and 2 K at 3.99 Å", "Se2": "2 Li at 2.51 Å (116° apart), 2 Np at 2.93 Å and 2 K at 3.29 Å", "Se3": "1 Li at 2.49 Å, 3 Np (1 at 2.92 and 2 at 2.93 Å) and 2 K at 3.43 Å"}, "shortest_distances_of_other_pairs_Å": {"Li–Np": 3.53}, "lowest_mixture_of_other_formulas": [{"formula": "KNpSe2", "space_group": "R-3m", "share_of_atoms": 0.5, "formation_energy_eV_per_atom": -1.807, "structure_is_from": "Alexandria"}, {"formula": "Np2Se3", "space_group": "Pnma", "share_of_atoms": 0.312, "formation_energy_eV_per_atom": -1.866, "structure_is_by_analogy": true}, {"formula": "Li2Se", "space_group": "Fm-3m", "share_of_atoms": 0.188, "formation_energy_eV_per_atom": -1.42, "structure_is_from": "the Materials Project"}], "energy_above_that_mixture_meV_per_atom": 6}, "notes_on_the_results": {"notes": ["Through its 4 Se, Li shares edges with 4 Np, and corners with 2 Li (Li–Se–Li 116°) and 2 Np. Through its 6 Se, Np shares edges with 2 Li and 5 Np, and corners with 1 Li and 3 Np (Np–Se–Np 144 to 180°). That count leaves out K.", "The band gap is direct, at the zone-boundary point k = (0, 1, 0). The valence bands are as high at the zone-boundary point k = (0, 1, 0.5), to within 0.01 eV. r²SCAN puts the filled 5f levels of neptunium too high and the empty ones too low, so the real gap may be much wider than r²SCAN's. Here k is in the reciprocal axes of the conventional cell."]}, "run_times": {"relaxation_and_ground_state": ["The learned potential PET-OMat, first guess at the structure, which DFT may not use (16 atoms): 7 s on 4 vCPUs (AMD EPYC).", "r²SCAN+rVV10 single point, 4 runs (16 atoms, 24 k-points, spin-polarised): from 3.1 min to 14 min (both of those: light settings) on 4 vCPUs (Intel Xeon), summing to 28 min.", "r²SCAN+rVV10 single point, 12 runs (spin-polarised): from 35 s (16 atoms, 24 k-points, light settings) to 7.7 min (32 atoms, 12 k-points, light settings) on 16 vCPUs (Intel Xeon), summing to 27 min.", "r²SCAN+rVV10 single point (16 atoms, 192 k-points, spin-polarised): 3.5 min on 32 vCPUs (Intel Xeon).", "r²SCAN+rVV10 relaxation, 2 runs (16 atoms, spin-polarised): 7.3 min (48 k-points, 6 steps) and 13 min (192 k-points, 4 steps) on 16 vCPUs (Intel Xeon).", "r²SCAN+rVV10 single point with band energies, 4 runs (16 atoms, spin-polarised): from 5.1 min (192 k-points, bands at 10 k-points) to 8.0 min (192 k-points, bands at 20 k-points) on 16 vCPUs (Intel Xeon), summing to 26 min.", "r²SCAN+rVV10+SOC single point with band energies, 2 runs (16 atoms, 80 k-points): 58 min (bands at 10 k-points) and 66 min (with a search for the band edges over many further k-points) on 16 vCPUs (Intel Xeon).", "Together these used 56 vCPU-hours."]}}